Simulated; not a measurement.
{"formula": "Pd2Cu3Zn", "space_group": "C2/m", "property": "orbital make-up of the electronic states", "method": {"name": "r²SCAN, with Löwdin's projections of the states", "program": "our DFT code", "known_error": "In our tests on 61 crystals, our DFT code and VASP agreed within 0.05 eV on a centre and 1 point on a share nine times in ten, but another choice of orbitals often changes a share by 10 to 60% of itself, and typically moves a centre by 0.1 eV, or by 0.3 for an early metal's d and 0.7 for a metal's p."}, "notes": ["Our DFT code projects the states on free atoms' orbitals, made orthogonal by Löwdin's method, and our own script averages over energy, so counts and shares are approximate.", "A shell's centre is the mean energy of the middle 80% of its filled states, over all its element's atoms, and its marks are the means around their 10% and 90% points. Its count includes its share of the bonds, so a formally empty shell has one too.", "In our tests against measurement (in arXiv:1505.05245 and arXiv:2007.11150), r²SCAN put the d states of Zn and Cd 1.6 to 3.2 eV too high.", "Energies are from the Fermi level, and states are counted down to −12 eV, or −17 for Zn 3d. A shell may have gaps between its marks, so its centre is a mean and needn't be a level. Weight in a distant band can pull a mark far out, and the centre too.", "Densities of states are of both spins, and are converged to about 5%, except beside narrow peaks and in dips. Those at the Fermi level are averaged over about 0.1 eV, so beside a steep edge they take in its tail."], "caution": "Some of these results are doubtful; see the notes after them.", "structure": {"cell": {"a": 11.262, "b": 3.69, "c": 8.365, "beta": 116.55}, "sites": [["Pd", "4i", 0.0292, 0, 0.3585], ["Pd", "4i", 0.2907, 0, 0.641], ["Cu", "4i", 0.1205, 0, 0.1114], ["Cu", "4i", 0.2134, 0, 0.8888], ["Cu", "4i", 0.4544, 0, 0.1129], ["Zn", "4i", 0.3705, 0, 0.3707]], "relaxed_in": "r²SCAN", "starting_structure": "a calculated one from the Alexandria database"}, "values": {"filled_shells": {"Pd 4d": {"electrons_per_atom": 9.5, "centre_eV": -2.93, "lower_mark_eV": -5.0, "upper_mark_eV": -1.1}, "Cu 3d": {"electrons_per_atom": 9.8, "centre_eV": -2.8, "lower_mark_eV": -4.3, "upper_mark_eV": -1.5}, "Zn 3d": {"electrons_per_atom": 10.0, "centre_eV": -7.35, "lower_mark_eV": -7.6, "upper_mark_eV": -6.6}}, "states_at_the_fermi_level_per_eV_per_atom": 0.29, "mean_states_per_eV_per_atom_in_ranges_from_the_fermi_level": {"−1.5 to 0 eV": 0.83, "−0.3 to 0 eV": 0.27, "0 to 0.3 eV": 0.3, "0 to 1.5 eV": 0.28}, "shares_at_the_fermi_level_percent": {"Pd 4d": 27, "Cu 3d": 17, "the rest": 56}, "states_at_the_fermi_level_per_eV_per_atom_of_its_element": {"Pd 4d": 0.24, "Cu 3d": 0.096, "Zn 3d": 0.008}}, "ground_state": {"method": "r²SCAN", "program": "our DFT code", "energy_above_hull_meV_per_atom": 68, "magnetic_order": "none"}, "notes_on_the_results": {"notes": ["Within 1.5 eV of the Fermi level the density of states, per eV and atom and averaged over about 0.1 eV, is highest (2.00) at −1.35 eV. Within 1.5 eV of the Fermi level it is lowest (0.25) at +0.85 eV.", "The rest of the states lies in shells that aren't named, such as most elements' outer s, or in no orbital, as between the atoms. At the Fermi level it is so large that the named shells are a poor description. Most metals' empty p shells aren't projected on, so their neighbours' counts and shares take in part of that weight."]}, "run_times": {"this_property": ["Our DFT code, r²SCAN single point with density of states (12 atoms, 11×11×11 k-mesh, 20×20×20 k-mesh for the density of states): 4.1 min on 16 vCPUs (AMD EPYC)."]}}